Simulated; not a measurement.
{"formula": "InSb", "space_group": "F-43m", "property": "sound speeds, the Debye temperature, and rough estimates of the thermal conductivity", "method": {"name": "Christoffel's equation for sound, starting from the crystal as relaxed in revPBE+D3", "program": "dft", "run_in": "revPBE+D3", "by_quantity": ["Debye temperature, longitudinal speed of sound, transverse speed of sound: revPBE+D3, from the elastic constants"], "in_general": "The elastic constants, from strained cells in the ground state's own method, give the speeds and the Debye temperature. Cahill's model gives the conductivity of a glass, and Slack's formula a rough one for the crystal, with no scattering calculated and the anharmonicity guessed from Poisson's ratio. In our test on 51 measured crystals, with r²SCAN's elastic constants, Slack's was typically off by a factor of 2.6, either way. The ground state's own program gives the stresses. Our own scripts fit the elastic constants to them, and apply the published formulas."}, "structure": {"cell": {"a": 6.52}, "sites": [["In", "4a", 0, 0, 0], ["Sb", "4c", 0.25, 0.25, 0.25]], "relaxed_in": "revPBE+D3", "starting_structure": "a measured one from the Crystallography Open Database"}, "values": {"longitudinal_sound_speed_of_a_polycrystal_in_km/s": 3.49, "shear_sound_speed_of_a_polycrystal_in_km/s": 1.87, "Debye_mean_of_the_sound_speeds_in_km/s": 2.06, "highest_sound_speed_in_any_direction_in_km/s": 3.71, "lowest_sound_speed_in_any_direction_in_km/s": 1.49, "acoustic_impedance_of_a_polycrystal_in_MRayl": 19.8, "Debye_temperature_from_the_elastic_constants_in_K": 188, "least_lattice_thermal_conductivity_at_300_K_by_Cahill's_model_in_W/(m_K)": 0.37, "lattice_thermal_conductivity_at_300_K_by_Slack's_formula_in_W/(m_K)": null}, "notes_on_the_results": {"notes": ["Sound, from the elastic constants by the DFT code's revPBE+D3: in a polycrystal 3.49 km/s lengthwise and 1.87 in shear, from a bulk modulus of 42.7 GPa, a shear modulus of 19.7 GPa and a density of 5.67 g/cm³. Its acoustic impedance is 19.8 MRayl.", "The three waves' speeds in km/s are 3.24, 2.17 and 2.17 along a. Over all directions they range from 1.49 to 3.71.", "Debye temperature: 188 K, from a mean speed of 2.06 km/s, which is over the single crystal's directions and weights the slowest waves most.", "Cahill's model gives 0.37 W/(m K) at 300 K for the conductivity that its lattice would have as a glass, which is roughly the least that it could have.", "In revPBE+D3 it is a metal, whose electrons carry and scatter heat, so Slack's estimate is left out."]}, "run_times": {"this_calculation": ["revPBE+D3 relaxation in a fixed cell for the elastic constants, 2 runs (2 atoms, 18×18×18 k-mesh, 3 steps): 20 to 73 s each on 16 vCPUs (Intel Xeon)."]}}